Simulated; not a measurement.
{"material": "amorphous SiO₂/largely crystalline HfO₂ with an oxide layer of 75% Ta and 25% Sn", "family": "dipole layers between amorphous silica and largely crystalline hafnia", "design": {"dopant": "Ta", "codopant": "Sn", "share": 25}, "added_cations_1e14_per_cm2": {"Sn": 1.81, "Ta": 5.44}, "method": "Learned potentials made this structure. NEP89 quenched the two films, and PET-MAD relaxed them, and then, with every mass set to 25 u, melted the middle of the stack at 5000 K, held it at 3200 K for 4.5 ps, cooled it to 1400 K in 9 ps and then to 100 K, and relaxed it. r²SCAN at 500 eV (PAW, Γ point, dipole correction) then relaxed it for up to 12 steps, towards 0.12 eV/Å. Atoms tagged 0 stayed where the potentials put them, and those tagged 2 moved as one body. The undoped stacks' and crystalline oxides' values were calculated beforehand in the DFT code, with the same PAW files. A threshold shift is the vacuum step of a blank, which is the same stack with a layer of HfO₂, less this stack's.", "check_against_measurements": "This method missed its check: for six elements, differences between mean shifts were 0.32 V off, where 0.25 was allowed and predicting no change gives 0.44. That supports a large change's direction, and not its size. The other quantities are unchecked. No measured shift was compared for Sn.", "limits": "There is no silicon channel, gate metal or fixed charge, and the layer was put at the interface by hand. The potentials have no explicit long-range electrostatics. PET-MAD's energies favour large dipoles more than r²SCAN's do, so it probably exaggerates differences between layers. The slab's free faces can set its gap. The melt's height is fixed by an assumed volume for each oxide, which the added thickness mostly repeats.", "note": "This is one small glass. Its step scatters from glass to glass by 0.6 to 1.2 V, depending on the layer, so only the mean of many is a prediction. A state's shares are as the DFT code divides it among the atoms, and another division would give other shares.", "zero_of_the_shifts": "The blank only adds HfO₂ to HfO₂, which should shift nothing, yet its vacuum step lies 0.26 ± 0.05 V from that of the stack with no layer, for an unknown cause. So the zero of these shifts is unsure by about that much, and those from the blank were mostly more negative than the measured ones. This layer's mean shift is negative from the blank and positive from the stack with no layer, so the calculation doesn't show which way it moves a threshold.", "threshold_shift_of_all_cells_V": {"mean": -0.155, "standard_error": 0.073, "cells": 118, "mean_from_the_stack_with_no_layer": 0.145}, "r2SCAN": {"vacuum_step_hafnia_less_silica_eV": -1.54, "slab_gap_eV": 4.127, "highest_filled_state_shares": {"O": 0.95, "Si": 0.0, "Hf": 0.04, "Ta": 0.0, "Sn": 0.0}, "lowest_empty_state_shares": {"O": 0.4, "Si": 0.01, "Hf": 0.14, "Ta": 0.42, "Sn": 0.03}, "threshold_shift_V": -0.321, "largest_force_left_eV_per_angstrom": 0.101, "dopants": {"Sn": {"effective_coordination_number": 4.75, "oxygen_bond_angstrom": 1.984, "share_of_its_oxygens_on_Si": 0.4, "share_of_its_oxygens_on_Hf": 0.3}, "Ta": {"effective_coordination_number": 4.68, "oxygen_bond_angstrom": 1.913, "share_of_its_oxygens_on_Si": 0.17, "share_of_its_oxygens_on_Hf": 0.58}}, "Si_O_Si_bridges": 43, "oxygens_on_one_Si": 10, "O_O_bonds": 0}, "structure_from_the_learned_potentials": {"cell_angstrom": [10.5, 10.5, 30.0], "elements": "O O O O Si O Si O O O O O Si O O Si Si Si O Si Si O O O Si O Si O O Si O O O Si O O O O O Si Si O O Si O O O O O Si Si O O O O O O Si Si O Si O O O Si Si O O Si O O Si O Hf Hf O O O O O O O O O O O O Hf O O Hf Hf O O O Hf Hf O O Hf O Hf Hf O Hf Hf Hf Hf O O Hf O Hf O O O O O O O O O O Hf O O O O Hf Hf Hf Hf O O O O Hf O Hf O O Hf O O Ta O O O Ta O Ta Ta O O O Ta O O O O Sn O O O O Sn O O Ta O O", "tags": "010011110010000101000110111100010010000011101100100010111111000110101101212112222211122112221222111211121121112222121111211121222112122222212111111111111111111111111111111", "positions_angstrom": [[7.958, 3.794, 7.829], [6.14, 8.635, 10.246], [5.118, 6.359, 5.529], [9.864, 5.05, 6.278], [2.888, 9.829, 9.636], [0.88, 2.912, 10.041], [4.477, 3.976, 10.446], [7.19, 9.374, 12.47], [9.252, 0.925, 7.98], [0.346, 1.408, 5.847], [4.067, 5.585, 13.549], [6.62, 9.999, 7.843], [1.799, 3.466, 8.791], [5.679, 4.941, 7.618], [5.818, 0.955, 5.67], [1.592, 8.086, 11.535], [1.825, 1.175, 6.525], [5.736, 9.078, 11.777], [1.164, 7.209, 6.736], [4.845, 2.131, 6.221], [5.746, 4.946, 5.985], [6.005, 3.703, 9.87], [4.924, 10.47, 11.918], [1.703, 10.051, 6.53], [1.092, 1.373, 10.528], [4.968, 7.764, 12.382], [8.938, 6.198, 12.456], [7.605, 5.265, 12.576], [5.318, 7.782, 7.859], [0.31, 5.913, 7.31], [3.46, 8.271, 6.184], [4.204, 2.909, 11.63], [8.858, 8.914, 9.009], [5.643, 9.071, 8.792], [2.778, 9.039, 11.016], [2.117, 8.838, 8.609], [7.311, 4.863, 5.52], [4.976, 3.59, 5.469], [1.847, 2.175, 7.813], [2.095, 8.552, 7.011], [9.587, 7.545, 9.669], [0.859, 8.945, 12.691], [8.076, 0.436, 10.471], [9.296, 1.217, 6.351], [10.263, 5.28, 12.46], [3.29, 3.824, 9.339], [4.357, 10.012, 9.11], [9.771, 6.56, 8.335], [8.761, 7.01, 11.028], [6.4, 3.652, 8.302], [5.002, 7.804, 6.259], [8.697, 2.614, 5.775], [0.547, 7.732, 10.357], [8.28, 0.032, 5.801], [0.047, 0.24, 10.027], [9.414, 0.114, 12.88], [4.463, 5.516, 10.972], [9.115, 0.003, 9.308], [8.013, 0.245, 12.107], [2.417, 6.802, 12.045], [6.719, 10.214, 6.206], [3.318, 1.574, 5.947], [5.481, 2.404, 7.731], [1.147, 1.2, 12.127], [0.505, 10.496, 13.02], [8.514, 4.124, 6.332], [2.471, 0.852, 9.893], [6.064, 8.851, 5.581], [7.419, 4.342, 13.899], [9.049, 6.694, 14.164], [1.253, 4.799, 8.042], [3.999, 6.471, 12.181], [6.123, 2.462, 22.708], [0.546, 8.066, 18.929], [7.588, 2.459, 24.1], [2.096, 8.23, 17.598], [4.791, 2.21, 18.647], [0.87, 5.962, 22.711], [0.871, 9.466, 22.707], [0.873, 2.465, 22.717], [8.846, 9.475, 22.51], [3.634, 7.716, 24.466], [2.663, 4.452, 19.566], [1.34, 6.369, 14.658], [1.893, 1.913, 19.872], [6.44, 4.207, 24.53], [3.598, 9.476, 22.511], [5.656, 0.41, 19.12], [9.843, 0.761, 20.856], [3.633, 4.214, 24.477], [5.01, 7.71, 23.001], [7.593, 5.959, 24.099], [4.112, 9.55, 18.843], [1.196, 7.714, 24.519], [8.849, 2.463, 22.518], [5.004, 0.712, 23.0], [3.924, 6.02, 20.339], [3.212, 8.996, 15.393], [7.54, 4.303, 20.243], [10.254, 0.715, 23.002], [1.24, 0.28, 17.312], [0.158, 4.87, 14.365], [3.184, 9.123, 20.526], [6.446, 7.71, 24.526], [8.451, 2.6, 20.493], [8.454, 9.483, 20.387], [7.593, 9.464, 24.096], [0.402, 0.938, 19.059], [4.509, 0.69, 20.826], [9.663, 4.939, 16.349], [2.343, 5.962, 24.096], [6.12, 9.461, 22.711], [2.341, 2.463, 24.105], [8.88, 4.214, 24.474], [10.015, 4.085, 20.884], [1.189, 0.712, 24.529], [5.254, 0.231, 17.048], [0.811, 2.948, 17.526], [6.882, 2.6, 16.599], [6.862, 9.26, 18.926], [8.88, 0.711, 24.475], [7.145, 7.735, 16.65], [4.746, 4.236, 20.934], [8.901, 5.769, 20.326], [6.437, 0.712, 24.525], [9.15, 2.281, 18.621], [3.631, 0.715, 24.473], [1.192, 4.216, 24.531], [10.258, 7.715, 22.998], [3.668, 2.598, 20.301], [8.81, 3.018, 16.692], [10.257, 4.211, 23.005], [9.994, 7.795, 20.787], [8.847, 5.965, 22.514], [8.885, 7.716, 24.467], [3.6, 5.96, 22.514], [2.342, 9.467, 24.095], [3.598, 2.467, 22.519], [5.005, 4.208, 23.005], [9.636, 9.594, 18.829], [6.122, 5.958, 22.714], [3.164, 10.002, 17.033], [4.744, 7.784, 20.954], [4.329, 3.792, 16.107], [5.018, 5.164, 15.098], [5.164, 6.381, 18.765], [1.455, 9.751, 19.787], [2.324, 7.314, 20.112], [1.26, 4.594, 18.333], [7.31, 1.597, 12.618], [1.162, 1.668, 15.795], [5.09, 1.974, 16.282], [1.238, 3.25, 14.765], [9.743, 1.537, 15.952], [4.41, 6.59, 16.056], [8.697, 6.709, 16.204], [6.952, 5.376, 15.2], [8.109, 6.052, 18.168], [1.094, 0.33, 14.48], [3.086, 1.484, 16.293], [5.374, 1.775, 12.683], [5.97, 3.641, 13.781], [7.29, 0.846, 20.309], [10.018, 7.664, 16.96], [7.567, 7.416, 20.286], [2.495, 7.225, 15.926], [0.086, 5.923, 19.019], [8.749, 3.631, 14.434], [6.715, 7.356, 18.519], [2.092, 5.505, 17.067], [5.066, 1.34, 14.572]]}, "structure_after_r2SCAN": {"cell_angstrom": [10.5, 10.5, 30.0], "elements": "O O O O Si O Si O O O O O Si O O Si Si Si O Si Si O O O Si O Si O O Si O O O Si O O O O O Si Si O O Si O O O O O Si Si O O O O O O Si Si O Si O O O Si Si O O Si O O Si O Hf Hf O O O O O O O O O O O O Hf O O Hf Hf O O O Hf Hf O O Hf O Hf Hf O Hf Hf Hf Hf O O Hf O Hf O O O O O O O O O O Hf O O O O Hf Hf Hf Hf O O O O Hf O Hf O O Hf O O Ta O O O Ta O Ta Ta O O O Ta O O O O Sn O O O O Sn O O Ta O O", "tags": "010011110010000101000110111100010010000011101100100010111111000110101101212112222211122112221222111211121121112222121111211121222112122222212111111111111111111111111111111", "positions_angstrom": [[7.958, 3.794, 7.829], [6.118, 8.611, 10.243], [5.118, 6.359, 5.529], [9.864, 5.05, 6.278], [2.884, 9.828, 9.638], [0.897, 2.911, 10.054], [4.458, 3.976, 10.409], [7.125, 9.378, 12.46], [9.252, 0.925, 7.98], [0.346, 1.408, 5.847], [3.908, 5.562, 13.478], [6.62, 9.999, 7.843], [1.799, 3.466, 8.791], [5.679, 4.941, 7.618], [5.818, 0.955, 5.67], [1.525, 8.091, 11.511], [1.825, 1.175, 6.525], [5.679, 9.057, 11.762], [1.164, 7.209, 6.736], [4.845, 2.131, 6.221], [5.746, 4.946, 5.985], [5.995, 3.703, 9.866], [4.856, 10.442, 11.874], [1.703, 10.051, 6.53], [1.089, 1.364, 10.526], [4.899, 7.745, 12.36], [8.736, 6.191, 12.397], [7.393, 5.261, 12.49], [5.318, 7.782, 7.859], [0.31, 5.913, 7.31], [3.46, 8.271, 6.184], [4.125, 2.893, 11.559], [8.858, 8.914, 9.009], [5.643, 9.071, 8.792], [2.709, 9.062, 11.024], [2.117, 8.838, 8.609], [7.311, 4.863, 5.52], [4.976, 3.59, 5.469], [1.847, 2.175, 7.813], [2.095, 8.552, 7.011], [9.538, 7.535, 9.654], [0.761, 8.916, 12.671], [8.006, 0.434, 10.423], [9.296, 1.217, 6.351], [10.051, 5.26, 12.432], [3.297, 3.84, 9.285], [4.357, 10.012, 9.11], [9.771, 6.56, 8.335], [8.657, 7.009, 10.974], [6.4, 3.652, 8.302], [5.002, 7.804, 6.259], [8.697, 2.614, 5.775], [0.483, 7.728, 10.344], [8.28, 0.032, 5.801], [0.014, 0.251, 10.039], [9.337, 0.154, 12.787], [4.437, 5.516, 10.931], [9.095, 0.005, 9.302], [7.92, 0.256, 12.056], [2.347, 6.79, 11.966], [6.719, 10.214, 6.206], [3.318, 1.574, 5.947], [5.481, 2.404, 7.731], [1.158, 1.141, 12.121], [0.414, 10.469, 12.976], [8.514, 4.124, 6.332], [2.455, 0.849, 9.864], [6.064, 8.851, 5.581], [7.192, 4.341, 13.812], [8.787, 6.712, 14.077], [1.253, 4.799, 8.042], [3.923, 6.462, 12.122], [5.587, 2.452, 22.618], [0.121, 8.06, 18.826], [7.051, 2.45, 24.011], [1.678, 8.254, 17.478], [4.35, 2.193, 18.577], [0.334, 5.953, 22.621], [0.334, 9.457, 22.618], [0.336, 2.456, 22.628], [8.309, 9.466, 22.42], [3.098, 7.706, 24.377], [2.202, 4.44, 19.48], [1.11, 6.376, 14.578], [1.418, 1.929, 19.79], [5.904, 4.198, 24.44], [3.061, 9.467, 22.422], [5.213, 0.403, 19.053], [9.373, 0.741, 20.765], [3.096, 4.204, 24.388], [4.474, 7.701, 22.912], [7.056, 5.95, 24.01], [3.677, 9.539, 18.749], [0.659, 7.705, 24.43], [8.312, 2.454, 22.429], [4.468, 0.703, 22.91], [3.46, 6.011, 20.238], [2.974, 8.962, 15.333], [7.083, 4.28, 20.094], [9.718, 0.706, 22.913], [0.89, 0.322, 17.267], [-0.087, 4.877, 14.338], [2.733, 9.123, 20.426], [5.909, 7.701, 24.436], [7.994, 2.587, 20.383], [8.009, 9.459, 20.276], [7.056, 9.454, 24.007], [-0.042, 0.912, 18.977], [4.022, 0.664, 20.739], [9.356, 4.971, 16.297], [1.806, 5.953, 24.007], [5.583, 9.452, 22.622], [1.805, 2.454, 24.015], [8.344, 4.205, 24.384], [9.527, 4.078, 20.794], [0.652, 0.703, 24.439], [4.89, 0.214, 16.983], [0.396, 2.98, 17.398], [6.551, 2.579, 16.53], [6.422, 9.25, 18.834], [8.343, 0.702, 24.385], [6.779, 7.749, 16.538], [4.263, 4.228, 20.844], [8.432, 5.749, 20.208], [5.901, 0.703, 24.436], [8.754, 2.261, 18.529], [3.094, 0.706, 24.384], [0.655, 4.207, 24.442], [9.721, 7.706, 22.908], [3.199, 2.591, 20.209], [8.482, 3.011, 16.588], [9.72, 4.202, 22.916], [9.51, 7.802, 20.684], [8.311, 5.956, 22.424], [8.348, 7.707, 24.377], [3.063, 5.95, 22.424], [1.805, 9.457, 24.005], [3.061, 2.458, 22.43], [4.468, 4.199, 22.915], [9.192, 9.587, 18.721], [5.585, 5.949, 22.625], [2.798, 10.008, 16.934], [4.257, 7.773, 20.87], [4.024, 3.768, 15.997], [4.787, 5.139, 15.047], [4.705, 6.388, 18.672], [1.0, 9.736, 19.708], [1.869, 7.308, 19.984], [0.822, 4.619, 18.228], [7.185, 1.593, 12.566], [0.821, 1.676, 15.736], [4.76, 1.949, 16.199], [0.956, 3.24, 14.689], [9.399, 1.529, 15.839], [4.142, 6.548, 16.007], [8.327, 6.719, 16.1], [6.726, 5.369, 15.124], [7.666, 6.033, 18.049], [0.874, 0.287, 14.48], [2.758, 1.486, 16.201], [5.249, 1.749, 12.642], [5.768, 3.606, 13.72], [6.832, 0.842, 20.227], [9.624, 7.674, 16.887], [7.098, 7.382, 20.158], [2.242, 7.207, 15.879], [-0.352, 5.927, 18.939], [8.513, 3.64, 14.37], [6.269, 7.346, 18.39], [1.747, 5.52, 17.013], [4.781, 1.304, 14.492]]}, "run_times": ["melt and quench of 2 cells with the learned potential PET-MAD, 64 runs (171 atoms): 2,475 to 5,397 s each on 4 vCPUs (AMD EPYC, Intel Xeon).", "r²SCAN relaxation, 128 runs (171 atoms): 139 to 2,448 s each on 16 vCPUs (AMD EPYC, Intel Xeon).", "HSE06 single point, 4 runs (171 atoms): 484 to 1,053 s each on 16 vCPUs (AMD EPYC, Intel Xeon)."]}